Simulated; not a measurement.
{"formula": "Hf6MnTe2", "space_group": "P-62m", "property": "magnetocrystalline anisotropy and orbital moments", "method": {"name": "r²SCAN with spin–orbit coupling, in the projected form, by second variation, summed by tetrahedra", "program": "dft", "known_error": "On 20 ferromagnetic metals in our tests, given their measured structures and orders, it had the measured easy direction for 16 and the anisotropy constant within a factor of two for 10, but another order can reverse its sign. r²SCAN has no unique form for spins that can tilt. On 60 random magnets with small cells, in the DFT code but with smearing, older PAW data and coarser k-meshes, the spin–orbit part in its multicollinear form, which we trust less, differed from the projected form's by a median of 21%, and had the other sign for 6. In the projected form, second variation came within 10% of self-consistent runs for 56 of the 58 of those that had both."}, "notes": ["With so heavy an element, second variation can be a third off a self-consistent result.", "The anisotropy is for 0 K, and includes the dipolar energy. We haven't tested the orbital moments against measurements.", "An element's sites are numbered as they come in the structure.", "The remaining notes are on the crystal's structure and ground state.", "r²SCAN can give a metal moments that are too large, or that the real one lacks, and can choose the wrong order."], "structure": {"cell": {"a": 7.687, "c": 3.632}, "sites": [["Hf", "3f", 0.4013, 0, 0], ["Hf", "3g", 0.7595, 0, 0.5], ["Mn", "1a", 0, 0, 0], ["Te", "2d", "1/3", "2/3", 0.5]], "relaxed_in": "r²SCAN", "starting_structure": "a calculated one from the Open Quantum Materials Database"}, "values": {"anisotropy_constant_MJ_per_m3": -2.24, "anisotropy_energy_meV_per_magnetic_atom": -2.6, "easy_plane_at_right_angles_to": "c", "direction_is_clear_of_the_k_point_error": true, "spin_magnetisation_T": 0.12, "orbital_moments_μB": {"spins along c": {"Hf1": 0.004, "Hf2": -0.027, "Mn": -0.008}, "spins along a": {"Hf1": 0.004, "Hf2": -0.018, "Mn": -0.025}}}, "ground_state": {"method": "r²SCAN", "program": "dft", "energy_above_hull_meV_per_atom": 35, "magnetic_order": "ferromagnetic"}, "notes_on_the_results": {"notes": ["Spin–orbit coupling is added to the collinear state by second variation. In r²SCAN the spin moments within atomic spheres are Hf2 −0.08, Mn 2.30 μB.", "The spins lie in the plane at right angles to c. Along c they cost 2.60 meV per magnetic atom more, so K = −2.24 MJ/m³, to within about 0.13 from the k-points and how they are summed.", "In meV per magnetic atom, the energy along a less that along c is made of −2.91 from spin–orbit coupling in second variation with smearing, +0.30 from removing the smearing and +0.01 from the dipolar fields between the atoms (without a sample's shape). Half the change in each element's spin–orbit energy is Hf −3.05, Mn +0.14, Te −0.01. That splits what two elements cause together equally between them, and would add up to the first part if second order were exact.", "Orbital moments are means over a site's atoms, projected on orthogonalised (Löwdin) atomic orbitals, in second variation, and positive where parallel to the atom's spin.", "The anisotropy field 2|K|/M would be 46.3 T, but no field, magnetic hardness or energy product is given as a value where μ₀M is under 0.2 T.", "The dipolar part is summed over the spin density of the run without spin–orbit coupling. It leaves out each atom's field on itself, taking an atom to be all the points that lie nearest to it. With touching spheres as the atoms, it would be +0.00 meV per magnetic atom, in place of +0.01.", "In its projected form, r²SCAN sees the spin density only along the direction that is being tested, so a tilt of the spins away from that direction has no exchange field.", "The finest k-mesh has 2,000 points. The directions' energies are summed on it by tetrahedra, which have no smearing but converge more slowly with the k-mesh. The density, the spin and orbital moments and the elements' shares have a Gaussian smearing of 0.1 eV. The PAW data and the cutoff, of 528 eV, are the defaults of the DFT code."]}, "run_times": {"this_property": ["r²SCAN single point (9 atoms, 250 k-points, spin-polarised): 53 s on 4 vCPUs (Intel Xeon).", "NumPy and SciPy, dipolar sum over the spin density: 7 s on 4 vCPUs (Intel Xeon).", "r²SCAN single point with force-theorem magnetic anisotropy, continued from the converged state (9 atoms, 250 k-points, 2,000-point k-mesh for the non-self-consistent bands, spin-polarised): 6.2 min on 4 vCPUs (Intel Xeon).", "Together these used 29 vCPU-minutes."]}}